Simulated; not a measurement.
{"title": "HCl splitting its H–Cl bond, from starts over Ga and P, on bare GaP(110)", "sort": "an etchant's dissociation", "process": "chemical etching, by neutral molecules or atoms in a vacuum, with no ions, light or solvent", "equation": "the surface + HCl(g) → Cl (on 1 Ga) + H (on 1 P)", "notation": "A star marks an atom that is bound to the rest of the solid, a dot a dangling bond, and (g) one molecule or atom in the gas.", "surface": "bare GaP(110).", "molecules": ["HCl, hydrogen chloride"], "series": [{"series": "A molecule parts over two of the surface's atoms (the proton's relay: none; the surface: bare GaP(110); the atoms to which its halves are drawn: Ga and P)", "what_changes": "the etchant", "here": "HCl"}, {"series": "A molecule parts over two of the surface's atoms (the etchant: HCl; the proton's relay: none; the atoms to which its halves are drawn: a cation and P)", "what_changes": "the surface and its site", "here": "bare GaP(110); Ga and P"}, {"series": "A molecule parts over two of the surface's atoms (the etchant: HCl; the proton's relay: none; the surface: bare GaP(110); the atoms to which its halves are drawn: Ga and P; the earlier steps' gas: HCl)", "what_changes": "the number of earlier steps on that atom", "here": "0"}], "method": {"slab": "The slab was cut from the bulk crystal, with 5 atomic layers and a bare, relaxed back. The lowest 2 are held. For this record DFT relaxed all but the 24 held atoms of the slab's 60 (Ga₃₀P₃₀), in a periodic cell of 11.53 by 10.87 Å at 90° (1.25 nm²) that is 25 Å high.", "dft": "Plane-wave PAW DFT, with a cutoff of 510 eV (around which the plane waves fade out), a 2×2 mesh of k-points shifted from Γ by 0.5 and 0.5 of a step, Gaussian smearing of 0.01 eV and a dipole correction. Each gas is one molecule in a box, at the same cutoff. Structures were converged on r²SCAN+rVV10's own forces, to 0.03 eV/Å unless a doubt says otherwise, by our optimiser, in which a learned potential only chooses the next point. Each energy is then a single point with a search for lower electronic states, magnetic ones included. The values in HSE06-D3(BJ), rev-vdW-DF2, RPBE and ωB97M-V are such single points on r²SCAN+rVV10's structures, and not those methods' own minima or saddles. RPBE has no dispersion term, so can put a state that dispersion binds, as it does a large adsorbed molecule, far too high.", "search": "Paths were searched with the potential PET-MAD (PET-MAD-S 1.6, learned from r²SCAN without spin), with D3(BJ) added. From 4 choices of reacting atoms it relaxed 98 poses with the bonds half made, tried to climb from 5 of them to saddles, and drove the bonds from 10 other starts, and found 12 paths, repeats included. The choices were of these sorts: over two bonded atoms; over two atoms that aren't bonded. One of the lowest paths was then tried in DFT. A lower path, or another reaction altogether, may exist. Any barrier between the gas and the path's start wasn't searched for in DFT. Beside those counts, a second search from 24 new starts, with another learned potential, offered DFT two further paths.", "zero_point_terms": "They are harmonic, from the vibrations of 10 atoms at and around the reacting bonds, with all the others held."}, "known_errors": ["This sort of step hasn't been checked against measurements. Where 17 saddles from the same search were set against experiments, mostly for small molecules on silicon and metals, r²SCAN+rVV10's energy from the gas was off by 0.38 eV on average (70% of their mean size), and too low in 16.", "In a random 44 steps with a whole barrier, a harder search from another seed moved that by a mean 0.04 eV (3%), and lowered no highest saddle by over 0.05 eV, but in two it found only a barrier 0.3 or 0.5 eV (5 or 48%) higher. Of eight with a partial or stray path, it lowered one by 1.05 eV (75% of those barriers' mean). Of 11 with no barrier, it gave a saddle in one. ", "Energies are electronic ones, extrapolated to no smearing, with no zero-point, thermal or entropy terms and no spin–orbit coupling. They hold for this slab and coverage, and the slab's size wasn't varied for this case."], "reacting_bonds": {"mechanism_searched": "The molecule's Cl is drawn towards Ga, but may end elsewhere. Its H is drawn towards P, but may end elsewhere.", "site_and_mechanism": "over two atoms that aren't bonded", "bonds_to_break": ["Cl61–H62"], "pairs_that_the_search_drew_together": ["Ga49–Cl61", "P56–H62"]}, "outcome": "No barrier was found along this path. DFT followed it downhill to the reacted state. It starts 0.22 eV below the reactants apart, with the gas's nearest atom 3.1 Å from one of the surface's. The gas can also stay whole, as the adsorbed complex, and the barrier from that is unknown.", "values": [{"quantity": "barrier from the path's start to its end", "definition": "No saddle was found, in r²SCAN+rVV10. The other methods didn't test that.", "eV": {"r²SCAN+rVV10": 0.0}}, {"quantity": "adsorption energy", "definition": "The energy of the adsorbed complex less that of the reactants apart. It's negative where the gas binds, before it reacts. Only places near the reacting sites were searched.", "eV": {"r²SCAN+rVV10": -0.36, "HSE06-D3(BJ)": -0.39, "rev-vdW-DF2": -0.29, "RPBE": 0.07, "ωB97M-V": -0.37}, "agreement": "The slab's 4 methods with dispersion agree on the sign, and span 0.10 eV, or 28% of r²SCAN+rVV10's value. RPBE, without dispersion, has the opposite sign to r²SCAN+rVV10.", "zero_point_term_to_add_eV": {"r²SCAN+rVV10": 0.04}}, {"quantity": "reaction energy", "definition": "The energy of the path's end less that of the reactants apart. It's negative where the step releases energy. The product is the minimum in which this path ends, and may not be the lowest.", "eV": {"r²SCAN+rVV10": -1.4, "HSE06-D3(BJ)": -1.42, "rev-vdW-DF2": -1.25, "RPBE": -0.8, "ωB97M-V": -1.37}, "agreement": "The slab's 4 methods with dispersion agree on the sign, and span 0.17 eV, or 12% of r²SCAN+rVV10's value. RPBE, without dispersion, has the same sign as r²SCAN+rVV10.", "zero_point_term_to_add_eV": {"r²SCAN+rVV10": 0.07}}, {"quantity": "reaction energy to the lowest product found", "definition": "The energy of the same bond's splitting, to the lowest product of a separate search over sites and conformers, which a learned potential proposed and DFT relaxed. No path to that product was calculated. This case's series take this value. Its route or site: over two bonded atoms. In it Ga49 is bonded to Cl61, P59, P43 and P55; P55 is bonded to H62, Ga51, Ga40 and Ga49; Cl61 is bonded to Ga49; H62 is bonded to P55.", "eV": {"r²SCAN+rVV10": -1.6, "HSE06-D3(BJ)": -1.63, "rev-vdW-DF2": -1.42, "RPBE": -1.0, "ωB97M-V": -1.59}, "agreement": "The slab's 4 methods with dispersion agree on the sign, and span 0.21 eV, or 13% of r²SCAN+rVV10's value. RPBE, without dispersion, has the same sign as r²SCAN+rVV10."}], "states": {"about": "All of these are r²SCAN+rVV10's, unless a key names another method. An atom's number is its place in the cell, and a bonded neighbour is any atom within about 1.3 times the sum of the covalent radii, which at a saddle can be a mere contact. Energies count from the surface before the step, with any arriving gas far away. Stiff vibrations are the harmonic ones above 1300 cm⁻¹, of the atoms around the reacting bonds alone. A slab's gap and edges are those of the whole thin slab at its k-points, surface states and underside included, so they aren't the material's own. Those points omit Γ, so they can overstate even the slab's gap, and serve only to compare states. Where a molecule has no bound empty level, its LUMO is a state of its box. The dipole is the whole cell's, and is positive where its positive end is on top.", "in_order": [{"state": "the surface before the step", "is": "a minimum", "bonded_neighbours_Å": {"Ga49": "P59 2.31, P55 2.31, P43 2.32", "P56": "Ga52 2.31, Ga50 2.31, Ga39 2.37"}, "bader_charges_e": {"Ga49": 0.84, "P56": -0.8}, "gap_eV": {"r²SCAN+rVV10": 1.84, "HSE06-D3(BJ)": 2.26}, "band_edges_from_the_vacuum_eV": {"r²SCAN+rVV10": {"highest_filled": -5.87, "lowest_empty": -4.03}, "HSE06-D3(BJ)": {"highest_filled": -6.09, "lowest_empty": -3.83}}, "dipole_e_Å": 0.0}, {"state": "the arriving gas", "is": "a molecule of HCl", "lengths_Å": {"Cl61–H62": 1.28}, "stiff_vibrations_per_cm": [2972], "bonded_neighbours_Å": {"Cl61": "H62 1.28", "H62": "Cl61 1.28"}, "bader_charges_e": {"Cl61": -0.29, "H62": 0.29}, "homo_lumo_gap_eV": {"r²SCAN+rVV10": 7.77, "HSE06-D3(BJ)": 8.29}}, {"state": "the adsorbed complex", "is": "a minimum off the path, the lowest that was found with the gas whole, which may lie at another site", "energy_eV": -0.36, "lengths_Å": {"Cl61–H62": 1.29, "Cl61–Ga49": 2.77, "H62–Ga49": 2.99}, "stiff_vibrations_per_cm": [2887], "bonded_neighbours_Å": {"Ga49": "P43 2.32, P59 2.32, P55 2.33, Cl61 2.77", "Cl61": "H62 1.29, Ga49 2.77", "H62": "Cl61 1.29"}, "bader_charges_e": {"Ga49": 0.89, "Cl61": -0.29, "H62": 0.32, "sum over the atoms from the gas": 0.03}, "gap_eV": {"r²SCAN+rVV10": 1.85, "HSE06-D3(BJ)": 2.27}, "dipole_e_Å": 0.26}, {"state": "the path's start", "is": "no minimum, but the point from which DFT's free relaxation began, as the potential's search placed it", "energy_eV": -0.22, "lengths_Å": {"Cl61–H62": 1.29, "Ga49–Cl61": 4.08, "P56–H62": 3.07}}, {"state": "the path's end", "is": "a minimum", "energy_eV": -1.4, "lengths_Å": {"Cl61–H62": 2.75, "Ga49–Cl61": 2.22, "P56–H62": 1.41}, "stiff_vibrations_per_cm": [2412], "bonded_neighbours_Å": {"Ga49": "Cl61 2.22, P55 2.36, P59 2.37, P43 2.39", "P56": "H62 1.41, Ga52 2.35, Ga50 2.36, Ga39 2.42", "Cl61": "Ga49 2.22", "H62": "P56 1.41"}, "bader_charges_e": {"Ga49": 1.07, "P56": -0.13, "Cl61": -0.65, "H62": -0.44, "sum over the atoms from the gas": -1.09}, "gap_eV": {"r²SCAN+rVV10": 1.78, "HSE06-D3(BJ)": 2.22}, "dipole_e_Å": -0.18}]}, "structures": {"about": "Positions in Å of the reacting groups and the atoms that hold them, with the vacuum along +z. The minima and saddles are r²SCAN+rVV10's. The slab is periodic in its plane, so two bonded atoms may be printed a cell apart.", "the path's start": "Ga39 5.76 -2.74 12.04; P43 3.84 -1.37 11.98; Ga49 3.85 0.37 13.53; Ga50 3.83 -5.07 13.49; Ga52 7.69 -5.07 13.50; P55 5.77 1.52 14.10; P56 5.76 -3.94 14.10; P59 1.92 1.51 14.10; Cl61 4.63 -1.30 17.17; H62 4.98 -2.42 16.64", "the path's end": "Ga39 5.73 -2.65 11.91; P43 3.83 -1.31 12.00; Ga49 3.87 0.15 13.89; Ga50 3.65 -5.17 13.49; Ga52 7.87 -5.17 13.47; P55 5.77 1.55 14.11; P56 5.76 -4.17 13.79; P59 1.95 1.51 14.11; Cl61 4.01 -1.27 15.59; H62 5.74 -3.29 14.90"}, "run_times": ["search for the step's paths with the learned potential PET-MAD and D3(BJ) (62 atoms): 339 s on 16 vCPUs (AMD EPYC).", "starts for a second search with the learned potential PET-MAD and D3(BJ) (62 atoms): 81 s on 8 vCPUs (Intel Xeon).", "searches for saddles and their ends with a learned potential, and not DFT (62 atoms): 11 s on one shared H100.", "single points on a second search's paths with the learned potential PET-MAD and D3(BJ) (62 atoms): 30 s on 4 vCPUs (AMD EPYC).", "r²SCAN+rVV10 relaxation, with the learned potential PET-MAD choosing the steps, 4 runs (60 to 62 atoms): 49 to 77 s each on 16 vCPUs (AMD EPYC, Intel Xeon).", "r²SCAN+rVV10 single point, with a search for lower electronic states, 6 runs (60 to 62 atoms): 93 to 237 s each on 16 vCPUs (AMD EPYC, Intel Xeon).", "r²SCAN+rVV10 relaxation of a molecule in the DFT code, with the learned potential PET-MAD choosing the steps (2 atoms): 11 s on 8 vCPUs (AMD EPYC).", "r²SCAN+rVV10 single point of a molecule in the DFT code, with a search for lower electronic states (2 atoms): 14 s on 8 vCPUs (AMD EPYC).", "r²SCAN+rVV10 search for saddles and their ends in the DFT code, with the learned potential PET-MAD choosing the steps (62 atoms): 255 s on 16 vCPUs (Intel Xeon).", "search for the lowest product with the learned potential PET-MAD and D3(BJ) (62 atoms): 86 s on 16 vCPUs (Intel Xeon).", "rev-vdW-DF2 single point, with a search for lower electronic states, 2 runs (60 to 62 atoms): 38 to 69 s each on 16 vCPUs (AMD EPYC).", "RPBE single point, with a search for lower electronic states, 2 runs (60 to 62 atoms): 56 to 77 s each on 16 vCPUs (Intel Xeon).", "HSE06-D3(BJ) single point, with a search for lower electronic states, 2 runs (60 to 62 atoms): 19 to 22 s each on one H100.", "ωB97M-V single point, with a search for lower electronic states, 2 runs (60 to 62 atoms): 37 to 44 s each on one H100.", "rev-vdW-DF2 single point of a molecule in the DFT code, with a search for lower electronic states (2 atoms): 8 s on 8 vCPUs (AMD EPYC).", "RPBE single point of a molecule in the DFT code, with a search for lower electronic states (2 atoms): 5 s on 8 vCPUs (AMD EPYC).", "HSE06-D3(BJ) single point of a molecule in the DFT code, with a search for lower electronic states (2 atoms): 11 s on 8 vCPUs (AMD EPYC).", "ωB97M-V single point of a molecule in the DFT code, with a search for lower electronic states (2 atoms): 29 s on 8 vCPUs (AMD EPYC).", "rev-vdW-DF2 single points on 2 structures in the DFT code, with a search for lower electronic states (62 atoms): 86 s on 16 vCPUs (AMD EPYC).", "RPBE single points on 2 structures in the DFT code, with a search for lower electronic states (62 atoms): 420 s on 16 vCPUs (Intel Xeon).", "HSE06-D3(BJ) single points on 2 structures in the DFT code, with a search for lower electronic states (62 atoms): 36 s on one H100.", "ωB97M-V single points on 2 structures in the DFT code, with a search for lower electronic states (62 atoms): 78 s on one H100.", "r²SCAN+rVV10 force constants by finite differences in the DFT code, 3 runs (60 to 62 atoms): 522 to 1,200 s each on 16 vCPUs (Intel Xeon).", "r²SCAN+rVV10 force constants by finite differences in the DFT code (2 atoms): 21 s on 8 vCPUs (AMD EPYC)."]}